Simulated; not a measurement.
{"title": "Selective deposition: a molecule's loss from a full layer of SiMe₂(tBu)(NMe₂) [(tert-butyl)(dimethylamino)dimethylsilane] on bare Ru(0001), by heat", "notation": "A star marks what is bound to the surface. Where an atom or a bond is called the face's, it may be the layer's.", "scope": "Only a few sorts of loss were searched, and “the by-product” is whatever leaves the layer. The molecule's going back as it came isn't among them. What a scission leaves on the metal wasn't followed further.", "series": [{"series": "Selective deposition: a molecule's loss from a layer of SiMe₂(tBu)(NMe₂) [(tert-butyl)(dimethylamino)dimethylsilane] on each surface, by heat", "what_changes": "the surface"}, {"series": "Selective deposition: a molecule's loss from a layer of each inhibitor on bare Ru(0001), by heat", "what_changes": "the inhibitor"}], "method": {"slab": "The slab was cut from the bulk crystal, with 4 atomic layers. The lowest 2 are held at the bulk's places. Its pattern was then repeated in a wider cell. It carries a layer of SiC₈H₂₀N from SiMe₂(tBu)(NMe₂), held by C–Ru and N–Ru bonds (SiMe₂(tBu)(NMe₂) → SiC₈H₂₀N* + ½ H₂), with 3 in the cell, or 1.9 per nm². Learned potentials proposed that packing, and it's full by our own criterion. For each sort of loss up to three molecules were tried, from the half that the potential finds better held (or the nearest pairs, for a disulfide), and the easiest is given. A weaker one may go sooner, and the last ones later. For this record DFT relaxed all but the 50 held atoms of the slab's 190 (Ru₁₀₀Si₃C₂₄H₆₀N₃), in a periodic cell of 13.49 by 13.49 Å at 120° (1.57 nm²) that is 30 Å high.", "dft": "Plane-wave PAW DFT, with a cutoff of 510 eV (around which the plane waves fade out), a 2×2 mesh of k-points shifted from Γ by 0.5 and 0.5 of a step, Gaussian smearing of 0.2 eV and a dipole correction. Structures were converged on r²SCAN+rVV10's own forces, to 0.03 eV/Å unless a doubt says otherwise, by our optimiser, in which a learned potential only chooses the next point. Each energy is then a single point with a search for lower electronic states, magnetic ones included. The values in optB88-vdW, rev-vdW-DF2 and RPBE are such single points on r²SCAN+rVV10's structures, and not those methods' own minima or saddles. RPBE has no dispersion term, so can put a state that dispersion binds, as it does a large adsorbed molecule, far too high.", "search_for_reactions": "The sorts of reaction were chosen by rule, from the molecule's groups and the face's sites. Each was searched with the potential PET-MAD (PET-MAD-S 1.6, learned from r²SCAN without spin), with D3(BJ) added, from many conformers at a few sites of each kind, by climbing from half-made bonds and by driving them. DFT followed the likeliest paths of the likeliest sorts, going by their tops and by how firmly their products are held. A product is its own path's, and a lower one may lie at another site. A saddle has a negative curvature in DFT, and was followed down on both sides. No barrier was searched for between the layer and a path's own start. A lower path, or another reaction altogether, may exist.", "warnings": "The optimiser's points go through the program's interface for dynamics, which can warn of a trajectory's energy whenever the search jumps to an unrelated structure. A real change of electronic state at a given structure shows against its single point, and is then listed as a doubt.", "states": "All of these are r²SCAN+rVV10's, unless a key names another method. An atom's number is its place in the cell, and a bonded neighbour is any atom within about 1.3 times the sum of the covalent radii, which at a saddle can be a mere contact. Energies count from the surface before the step, with any arriving gas far away. An imaginary wavenumber is from DFT's curvature along a direction that the optimiser's model gave, so its size is a lower limit. The dipole is the whole cell's, and is positive where its positive end is on top. Lists of vibrations hold the other atoms still, and so can give a smaller imaginary one. Positions are those of the molecule and the atoms that hold it, with the vacuum along +z."}, "known_errors": ["This method's transition states missed our check against measurements: r²SCAN+rVV10 put 18 of 19, mostly of small molecules on silicon and metals, lower against the gas than experiments do, and was off by 0.38 eV on average (76% of their mean size, or 3.7 decades in a rate at 250 °C), and rev-vdW-DF2 by 0.30 eV (59%). A second check judged r²SCAN+rVV10's mean errors by pass marks that we fixed beforehand. Its measurements are mostly of small molecules, and its desorptions mostly of weakly bound ones, near 200 K. The 55 free-energy barriers to desorption from metals were 22% off, mostly too high, which passes, but is no better than guessing one value for all (rev-vdW-DF2 was 30% off, mostly too low, and misses). Without Au and Ag r²SCAN+rVV10's error is 32%, which would miss. The 31 on bare oxides and graphite were 18% off, which passes (rev-vdW-DF2 was 29% off, and misses). The 20 prefactors of desorption were 1.5 decades off, mostly too high, which only just passes, but is no better than guessing one value for all. The 16 free-energy barriers to a first reaction on metals were 26% off, mostly too low, which misses (rev-vdW-DF2 was 26% off, mostly too low, and misses). The 14 free-energy barriers to a layer's decomposition on metals were 51% off, mostly too high, which misses, and is no better than guessing one value for all (rev-vdW-DF2 was 50% off, and misses). The worst was four times too high, in a perfect layer that left its fragments no free site, and 3 more layers gave no value. The 10 chances that a precursor reacts at a collision were 4.2 decades off, too high in 8, which misses, and is no better than guessing one value for all (rev-vdW-DF2 was 4.0 decades off, too high in 8, and misses). About half of those references are our estimates from the dose that saturates a face, whereas the calculation is for its best site. The 12 chances that H₂ or CH₄ reacts at a collision with a metal were 1.6 decades off, too high in 12, which passes (rev-vdW-DF2 was 1.0 decades off, too high in 10, and passes). The 43 full layers' densities were 27% off, which misses. On metals the outcome was right for 42 of 43 molecules that react on heating, and 18 of 27 that leave whole, which misses. Another 5 of its slowest cases hadn't ended. No rate was checked for a precursor of Mo, Ru or Hf, on a native oxide, or for any precursor on a layer.", "Outside the rates, energies are electronic ones, extrapolated to no smearing, with no zero-point, thermal or entropy terms and no spin–orbit coupling. They hold for this slab and coverage, and the slab's size wasn't varied for this case.", "The layer is one small, perfect patch, and its neighbours' rearranging adds noise to every energy. A molecule beside a gap, a step or an earlier loss may go much sooner. One that has made further bonds to the face or to its neighbours, which this layer leaves out, may go much later.", "These are calculated steps on ideal slabs, and no forecast of whether or where a film grows, even where the methods agree. A rule that we built on such steps called 22 of 50 published cases of selective deposition rightly (44%), where always saying “no selectivity” gets 25."], "doubts": ["Only the scission of one of each molecule's Si–C bonds was searched. Its other bonds may part far sooner.", "Some of these results are doubtful; see the notes after them."], "reactions": [{"sort": "Si–C scission", "equation": "C₈H₂₀NSi* → CH₂* + C₇H₁₈NSi*", "reacting_bonds": {"where_the_path's_search_began": "with the Si brought to a Ru atom bonded to one N and nine Ru, for the second molecule that was tried", "bonds_to_break": ["Si161–C166"], "pairs_that_the_search_drew_together": ["Si161–Ru98"], "bonds_free_to_break_or_stay": ["N183–Ru98"]}, "outcome": "One saddle was found on the path.", "doubts": ["Some of these results are doubtful; see the notes after them."], "values": [{"quantity": "energy of the highest saddle, from the surface before it", "eV": {"r²SCAN+rVV10": 0.5, "optB88-vdW": 0.53, "rev-vdW-DF2": 0.49, "RPBE": 0.68}, "agreement": "The slab's 3 methods with dispersion agree on the sign, and span 0.04 eV, or 8% of r²SCAN+rVV10's value. RPBE, without dispersion, has the same sign as r²SCAN+rVV10."}, {"quantity": "reaction energy with all the products on the surface, from the surface before it", "eV": {"r²SCAN+rVV10": 0.22, "optB88-vdW": 0.34, "rev-vdW-DF2": 0.26, "RPBE": 0.59}, "agreement": "The slab's 3 methods with dispersion agree on the sign, and span 0.12 eV, or 55% of r²SCAN+rVV10's value. RPBE, without dispersion, has the same sign as r²SCAN+rVV10."}], "states": [{"state": "the path's start", "is": "a minimum", "energy_eV": 0.2, "lengths_Å": {"Si161–C166": 1.87, "Si161–Ru98": 3.36, "N183–Ru98": 2.37}, "other_bonds_since_the_reactants": "Ru86–C106 and Ru86–H108 parted"}, {"state": "the saddle", "is": "a saddle", "energy_eV": 0.5, "lengths_Å": {"Si161–C166": 2.1, "Si161–Ru98": 3.06, "N183–Ru98": 2.28}, "imaginary_wavenumber_per_cm": 104, "bonded_neighbours_Å": {"Ru98": "N183 2.28, 9 Ru at 2.62 to 2.76", "Si161": "N183 1.84, C162 1.91, C170 1.97, C166 2.10, Ru99 2.56", "C166": "H167 1.10, H168 1.13, Ru99 2.07, Ru78 2.23, Ru79 2.27, Si161 2.10", "N183": "C182 1.48, C184 1.48, Si161 1.84, Ru98 2.28"}, "bader_charges_e": {"Ru98": 0.11, "Si161": 2.56, "C166": -0.86, "N183": -1.39}, "work_function_eV": 3.15, "dipole_e_Å": 1.74, "other_bonds_since_the_reactants": "Ru99–Si161 formed, and Ru86–C106 and Ru86–H108 parted"}, {"state": "the path's end", "is": "a minimum", "energy_eV": 0.22, "lengths_Å": {"Si161–C166": 2.74, "Si161–Ru98": 2.89, "N183–Ru98": 2.25}, "bonded_neighbours_Å": {"Ru98": "N183 2.25, 9 Ru at 2.61 to 2.78", "Si161": "N183 1.86, C162 1.90, C170 1.99, Ru99 2.40, Ru94 2.89", "C166": "H167 1.09, H168 1.19, Ru79 2.02, Ru99 2.07, Ru78 2.21", "N183": "C184 1.47, C182 1.47, Si161 1.86, Ru98 2.25"}, "bader_charges_e": {"Ru98": 0.13, "Si161": 2.23, "C166": -0.51, "N183": -1.38}, "work_function_eV": 3.17, "dipole_e_Å": 1.72, "other_bonds_since_the_reactants": "Ru79–C166, Ru94–Si161, Ru94–H165 and Ru99–Si161 formed, and Ru86–C106 and Ru86–H108 parted"}], "vibrations_at_its_top": {"method": "r²SCAN+rVV10, harmonic, with imaginary wavenumbers written as negative", "moving_atoms": "C2H6RuSi", "zero_point_energy_less_the_reactants_eV": -0.03, "wavenumbers_per_cm": [3094, 3011, 2981, 2816, 2704, 2617, 1465, 1363, 1322, 1261, 975, 862, 799, 775, 768, 740, 643, 580, 555, 438, 426, 352, 321, 284, 248, 241, 196, 173, 157, -59]}, "positions_Å": {"the saddle": "Ru78 -0.03 12.49 12.30; Ru79 -2.67 12.43 12.32; Ru98 1.40 10.13 12.40; Ru99 -1.33 10.13 12.44; Si161 -0.44 9.90 14.83; C162 -0.55 8.01 15.08; C166 -1.28 11.59 13.91; H167 -2.13 11.91 14.53; H168 -0.41 12.23 14.25; C170 -1.08 10.46 16.61; C182 1.92 11.43 15.25; N183 1.37 10.19 14.68; C184 2.23 9.11 15.21", "the path's end": "Ru78 -0.02 12.49 12.31; Ru79 -2.67 12.43 12.30; Ru94 0.00 7.75 12.36; Ru98 1.42 10.12 12.40; Ru99 -1.32 10.14 12.59; Si161 -0.28 9.48 14.65; C162 -0.14 7.61 14.91; C166 -1.48 11.80 13.81; H167 -1.96 11.83 14.78; H168 -0.49 12.40 14.09; C170 -1.05 9.96 16.42; C182 1.86 11.30 15.27; N183 1.50 10.02 14.64; C184 2.51 9.06 15.10"}, "notes_on_the_results": {"doubts": ["By the path's start, Ru86–C106 and Ru86–H108 parted too. The energies include that."]}}], "rates": {"about": "Rates are by transition-state theory, from each named method's energies on r²SCAN+rVV10's structures, with a value for each temperature. The spread is the range of the methods' logarithms. rev-vdW-DF2 and optB88-vdW are close kin, so their agreement shows little. Gases are ideal, with their translation, rigid rotation, symmetry number and spin. Calculated vibrations are r²SCAN+rVV10's harmonic ones, of the whole molecule and of the surface's light atoms that it engages. A small imaginary one counts as real, and any under 50 cm⁻¹ is raised to that. Estimated vibrations come from a rule of ours, which turns a gas's rigid motions into soft vibrations and is fitted to calculated ones, so their prefactors are only typical ones. On 919 calculated states, most of them outside that fit, it misses the free energy's thermal part by 12% on average (about 13-fold in a rate at 280 °C), and by far more with bulky ligands, so it's shifted to match a like calculated state where there is one. “At once” marks a constant over kT/h, about 10¹³ s⁻¹, where this theory fails and no spread is given. A reaction's rate is how fast an unreacted site is converted for good, if that were its only reaction. A product can fall back until its by-product leaves, or until a further step uses it up, which is assumed to take a second. Only the time that a site spends unreacted is counted, so a rate can exceed that step's. Tunnelling, other conformers and a weakly bound molecule's free gliding are left out, so the spread isn't the whole error. These are single steps on an ideal face, and not rates of growth.", "celsius": [150, 250, 350, 450], "reactions": [{"equation": "C₈H₂₀NSi* → CH₂* + C₇H₁₈NSi*", "note": "By r²SCAN+rVV10 at 150 °C its product mostly falls back, so its rate rests on the assumed further step, and would be higher if that is quicker, as when its parts move apart on the metal or one of them desorbs.", "vibrations": "calculated and estimated", "over_its_transition_state": {"log10_prefactor_per_second_at_250_C": 13.0, "arrhenius_activation_energy_eV_at_250_C": {"r²SCAN+rVV10": 0.5, "rev-vdW-DF2": 0.49, "optB88-vdW": 0.53}, "log10_rate_constant_per_second": {"r²SCAN+rVV10": [7.0, 8.2, 8.9, 9.5], "rev-vdW-DF2": [7.2, 8.3, 9.0, 9.6], "optB88-vdW": [6.6, 7.8, 8.7, 9.3], "spread": [0.6, 0.5, 0.3, 0.3]}}, "log10_reverse_rate_constant_per_second": {"r²SCAN+rVV10": [9.6, 10.3, 10.9, 11.2], "rev-vdW-DF2": [10.2, 10.9, 11.3, 11.6], "optB88-vdW": [10.7, 11.2, 11.6, 11.9], "spread": [1.1, 0.9, 0.7, 0.7]}, "log10_rate_of_first_reaching_its_product_per_site_per_second": {"r²SCAN+rVV10": [7.0, 8.2, 8.9, 9.5], "rev-vdW-DF2": [7.2, 8.3, 9.0, 9.6], "optB88-vdW": [6.6, 7.8, 8.7, 9.3], "spread": [0.6, 0.5, 0.3, 0.3]}, "log10_rate_per_site_per_second": {"r²SCAN+rVV10": [-2.6, -2.2, -1.9, -1.7], "rev-vdW-DF2": [-3.1, -2.6, -2.3, -2.0], "optB88-vdW": [-4.1, -3.4, -2.9, -2.6], "spread": [1.5, 1.2, 1.0, 0.9]}}]}, "notes_on_the_results": {"doubts": ["In C₈H₂₀NSi* → CH₂* + C₇H₁₈NSi* nothing was followed to the gas. Its products lie where the path ended, which may be far above their lowest places. So the molecule may decompose nearly as fast as it crosses that top."]}, "run_times": ["r²SCAN+rVV10 relaxation, with the learned potential PET-MAD choosing the steps, 2 runs (190 atoms): 236 to 721 s each on 16 vCPUs (AMD EPYC, Intel Xeon).", "r²SCAN+rVV10 single point, with a search for lower electronic states, 5 runs (190 atoms): 1,974 to 2,982 s each on 16 vCPUs (AMD EPYC, Intel Xeon).", "search for the step's paths with the learned potential PET-MAD and D3(BJ) (190 atoms): 1,415 s on 32 vCPUs (Intel Xeon).", "r²SCAN+rVV10 search for saddles and their ends in the DFT code, with the learned potential PET-MAD choosing the steps (190 atoms): 3,887 s on 16 vCPUs (AMD EPYC).", "rev-vdW-DF2 single point, with a search for lower electronic states (190 atoms): 1,128 s on 16 vCPUs (Intel Xeon).", "optB88-vdW single point, with a search for lower electronic states (190 atoms): 739 s on 16 vCPUs (AMD EPYC).", "RPBE single point, with a search for lower electronic states (190 atoms): 562 s on 16 vCPUs (AMD EPYC).", "rev-vdW-DF2 single points on 2 structures in the DFT code, with a search for lower electronic states (190 atoms): 6,346 s on 16 vCPUs (Intel Xeon).", "optB88-vdW single points on 2 structures in the DFT code, with a search for lower electronic states (190 atoms): 5,466 s on 16 vCPUs (Intel Xeon).", "RPBE single points on 2 structures in the DFT code, with a search for lower electronic states (190 atoms): 1,384 s on 16 vCPUs (AMD EPYC).", "r²SCAN+rVV10 force constants by finite differences in the DFT code, 4 runs (190 atoms): 1,331 to 5,439 s each on 16 vCPUs (AMD EPYC, Intel Xeon)."]}